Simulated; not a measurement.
{"formula": "LaRh3Bi", "space_group": "Imma", "property": "optical response and colour of a metal", "method": {"name": "r²SCAN", "program": "dft", "known_error": "In our tests on 21 metals, its reflectance near 633 nm missed the measured one by 4 percentage points in the median, but by 19 to 28 in copper, TiN and AuAl₂, and in an earlier test by 38 in VN."}, "notes": ["The spectrum is that of independent particles, without local fields or spin–orbit coupling. The free electrons' damping isn't calculated, but taken as 0.1 eV. The transitions between bands are smeared by 0.1 eV, and their lifetimes, which would smooth peaks and dips, are left out.", "A reflectance is a flat surface's at normal incidence, and the colour is that of its mirror reflection in daylight. They and ε are means over polarisations. The film is free-standing and has that mean ε, and the sunlight is AM1.5G. The sphere is far smaller than the wavelength, and a value for a range is a mean over photon energy.", "r²SCAN misplaces the f levels of La, so the transitions from or to them are unreliable.", "The lowest plasmon is taken as the first energy at which ε₁ rises through zero with an ε₂ under 2, or under 5 if that zero is sharp. The strongest peak of energy loss can lie far higher. Over 8 eV ε₁ often grazes zero, so the plasmon can be many eV wide, and another zero could have counted. Its energy hasn't been tested against measurement."], "structure": {"cell": {"a": 5.714, "b": 7.771, "c": 9.028}, "sites": [["La", "4e", 0, 0.25, 0.4865], ["Rh", "4e", 0, 0.25, 0.7837], ["Rh", "8g", 0.25, 0.0535, 0.25], ["Bi", "4a", 0, 0, 0]], "relaxed_in": "r²SCAN", "starting_structure": "a calculated one from the Alexandria database"}, "values": {"unscreened_plasma_energy_of_free_electrons_eV": 3.53, "least_unscreened_plasma_energy_over_polarisations_eV": 3.06, "polarisation_of_plasmon_and_onset": "along c", "lowest_plasmon_eV": 11.9, "interband_onset_eV": null, "reflectance_percent": {"450 nm": 51, "550 nm": 56, "633 nm": 58, "650 nm": 58}, "permittivity_at_633_nm": {"ε1": -4.7, "ε2": 22}, "interband_ε2": {"0.5 eV": 65, "0.75 eV": 63, "1 eV": 47, "1.25 eV": 34, "1.5 eV": 32, "2 eV": 21, "3 eV": 14, "5 eV": 8.3}, "plasmonic_quality_−ε1/ε2_at_633_nm": 0.21, "colour_CIELAB": {"L*": 79, "a*": 1, "b*": 5, "C*": 5}, "sunlight_absorbed_by_an_opaque_piece_percent": 40, "daylight_through_a_10_nm_film_percent": 24, "width_of_hyperbolic_range_eV": 0.0, "absorption_of_a_small_sphere_in_water_um2_per_um3": {"400 to 700 nm": 16, "700 to 1350 nm": 4.6}, "mean_interband_ε2_from_800_to_2500_nm": 46}, "ground_state": {"method": "r²SCAN", "program": "dft", "energy_above_hull_meV_per_atom": 111, "magnetic_order": "none"}, "notes_on_the_results": {"notes": ["The free electrons' plasma energy is 3.53 eV (3.5 along a, 3.1 along b and 4.0 along c). The plasmon is given for light polarised along c, where the crystal conducts best. With the transitions between bands, the lowest plasmon lies at 11.90 eV, where that polarisation's ε₁ rises through zero and ε₂, with the free electrons' part, is 1.6.", "For light polarised along c, the ε₂ of the transitions between bands is already over 1 at 0.3 eV, the lowest energy that is looked at, so no onset is given. A clear window, in which it stays under 1 just above the plasmon, is looked for only where the plasmon lies under 5 eV.", "At 633 nm, by axis, ε is −1.8 + 20i along a, −0.90 + 17i along b and −11 + 29i along c. Depending on the polarisation, it reflects 55% along a, 52% along b and 67% along c, a contrast of 16 points by the unrounded values.", "The absorption of a small sphere of it in water has no strong, clear peak between 0.5 and 5 eV, but rises to 60 μm² per μm³ by 5 eV. The sphere's plasmon needs ε₁ near −3.5 and a small ε₂.", "From 3.89 eV to 4.43 eV, ε₁ is negative for one polarisation and positive for another, and that is the widest of several such stretches. But to count as hyperbolic it has to be larger in size than ε₂ in both, and no such range is 0.05 eV wide. Within that stretch it comes nearest at 4.12 eV, where ε is 0.93 + 8.5i along a, 0.04 + 9.8i along b and −5.2 + 11i along c."]}, "run_times": {"this_property": ["r²SCAN single point with independent-particle optics (10 atoms, 320 k-points, 80-point k-mesh for the optics, 190 bands, k·p interpolation between the k-points): 2.0 min on 4 vCPUs (Intel Xeon)."]}}